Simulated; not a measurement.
{"material": "amorphous SiO₂/largely crystalline HfO₂ with an oxide layer of Pr, at 3.6×10¹⁴ cations/cm²", "family": "thinner and thicker dipole layers between amorphous silica and largely crystalline hafnia", "design": {"dopant": "Pr", "codopant": null, "share": 50, "cations": 4}, "added_cations_1e14_per_cm2": {"Pr": 3.63}, "method": "Learned potentials made this structure. NEP89 quenched the two films, and PET-MAD relaxed them, and then, with every mass set to 25 u, melted the middle of the stack at 5000 K, held it at 3200 K for 4.5 ps, cooled it to 1400 K in 9 ps and then to 100 K, and relaxed it. r²SCAN in our DFT code at 500 eV (PAW, Γ point, dipole correction) then relaxed it for up to 12 steps, towards 0.12 eV/Å. Atoms tagged 0 stayed where the potentials put them, and those tagged 2 moved as one body. The undoped stacks' and crystalline oxides' values were calculated beforehand in our DFT code, with the same PAW files. A threshold shift is the vacuum step of a blank, which is the same stack with a layer of HfO₂, less this stack's. The learned potential is poor for open 4f shells, so it melted La in place of Pr, and only the DFT relaxation tells the two apart. There Pr is trivalent, with its 4f electrons held in the core, so their levels are left out of the gap. The blank's layer has as many cations as this one. What HSE06 adds to the blank is taken from a blank with eight. No cell was tested for whether bonds still join the silica to the hafnia.", "check_against_measurements": "At this dose the method failed its check. With La, Al and Y, mean shifts from the blank were 0.165 V off, where predicting no shift gives 0.166, though the three came out in the measured order. From the stack with no layer, which wasn't the check's zero, they were 0.05 V off. The measured values were interpolated or scaled from other doses, and the other elements and quantities are unchecked at this one. No measured shift was compared for Pr.", "limits": "There is no silicon channel, gate metal or fixed charge, and the layer was put at the interface by hand. The potentials have no explicit long-range electrostatics. PET-MAD's energies favour large dipoles more than r²SCAN's do, so it probably exaggerates differences between layers. The slab's free faces can set its gap. The melt's height is fixed by an assumed volume for each oxide, which the added thickness mostly repeats.", "note": "This is one small glass. Its step scatters from glass to glass by 0.6 to 1.2 V, depending on the layer, so only the mean of many is a prediction. A state's shares are as our DFT code divides it among the atoms, and another division would give other shares.", "caution": "Some of these results are doubtful; see the notes after them.", "zero_of_the_shifts": "The blank only adds HfO₂ to HfO₂, which should shift nothing, yet its vacuum step lies 0.21 ± 0.05 V from that of the stack with no layer, for an unknown cause. So the zero of these shifts is unsure by about that much, and those from the blank were mostly more negative than the measured ones.", "threshold_shift_of_all_cells_V": {"mean": -0.309, "standard_error": 0.072, "cells": 127, "mean_from_the_stack_with_no_layer": -0.095}, "r2SCAN": {"vacuum_step_hafnia_less_silica_eV": -1.709, "slab_gap_eV": 3.905, "highest_filled_state_shares": {"Si": 0.04, "O": 0.95, "Hf": 0.01, "Pr": 0.01}, "lowest_empty_state_shares": {"Si": 0.0, "O": 0.39, "Hf": 0.61, "Pr": 0.0}, "threshold_shift_V": 1.042, "largest_force_left_eV_per_angstrom": 0.113, "dopants": {"Pr": {"effective_coordination_number": 5.15, "oxygen_bond_angstrom": 2.386, "share_of_its_oxygens_on_Si": 0.79, "share_of_its_oxygens_on_Hf": 0.42}}, "Si_O_Si_bridges": 41, "oxygens_on_one_Si": 14, "O_O_bonds": 0}, "structure_from_the_learned_potentials": {"cell_angstrom": [10.5, 10.5, 28.0], "elements": "Si O Si O O O O O O Si O O Si O O O Si O O O Si O O O Si O O O O O Si O Si Si Si Si Si Si O O O O O Si Si O O O Si O O Si O Si Si O O Si O Si O O O O Si O O O O O Si O O O O Hf O O O O Hf O O Hf O Hf Hf O O O O O Hf O Hf O Hf O Hf Hf Hf O Hf O Hf O Hf O Hf O O Hf O O Hf O Hf O O O O O O Hf Hf Hf Hf O O O O Hf O O O O O O O O O Hf O O Pr O Pr O O O O Pr Pr O", "tags": "1101011001111011100000001111101011110001110010010010100110011011100100011222211212221212111121121112121222112221121122111211122112222222111122121111111111", "positions_angstrom": [[5.472, 6.334, 15.685], [5.635, 0.304, 11.271], [9.562, 9.841, 6.47], [10.386, 6.439, 11.375], [8.583, 8.67, 5.862], [8.79, 4.326, 11.806], [1.133, 1.486, 11.949], [3.155, 3.699, 8.025], [9.185, 4.072, 5.765], [3.438, 5.608, 11.53], [1.808, 0.21, 9.848], [0.678, 8.805, 12.234], [7.662, 7.622, 9.61], [2.905, 9.26, 7.758], [3.852, 9.124, 10.292], [5.474, 8.408, 12.425], [2.53, 9.291, 9.373], [1.441, 1.63, 7.46], [7.373, 2.01, 5.944], [2.531, 6.176, 7.475], [7.741, 3.559, 6.396], [5.068, 5.57, 7.754], [2.299, 7.861, 5.534], [6.284, 1.317, 8.216], [2.091, 1.62, 10.642], [1.404, 2.796, 9.764], [2.472, 6.923, 11.785], [3.63, 1.918, 10.89], [8.199, 9.297, 15.606], [8.574, 0.166, 7.487], [6.098, 7.057, 11.788], [7.752, 3.458, 8.052], [4.607, 9.596, 11.683], [7.179, 2.354, 9.172], [0.575, 1.813, 13.468], [5.206, 1.889, 11.366], [7.122, 0.737, 6.96], [2.515, 6.272, 5.857], [0.587, 4.054, 7.48], [3.535, 10.042, 12.794], [1.238, 0.837, 14.579], [3.454, 5.426, 9.918], [2.121, 0.061, 5.556], [1.067, 1.28, 5.892], [8.879, 5.807, 11.268], [4.037, 5.784, 5.38], [10.129, 0.573, 5.557], [1.402, 8.159, 9.753], [3.575, 5.255, 8.309], [0.416, 9.106, 6.982], [9.308, 6.827, 17.081], [7.108, 8.424, 6.561], [6.011, 7.361, 17.009], [5.492, 5.781, 6.194], [1.964, 9.177, 6.431], [8.48, 8.777, 10.372], [4.988, 5.869, 12.034], [1.657, 3.068, 8.197], [7.347, 8.009, 8.12], [2.226, 4.368, 14.017], [8.436, 6.19, 9.742], [6.373, 9.893, 6.401], [5.353, 2.375, 12.886], [2.903, 4.406, 12.463], [1.016, 7.587, 11.254], [0.985, 2.749, 5.182], [1.237, 5.369, 5.309], [8.383, 1.644, 9.958], [6.233, 7.219, 5.928], [6.572, 4.59, 5.868], [0.334, 4.105, 5.88], [6.168, 7.38, 10.214], [4.108, 7.107, 19.055], [2.375, 8.298, 20.997], [0.612, 3.365, 22.812], [4.124, 7.185, 21.284], [5.869, 5.778, 20.798], [2.111, 4.146, 17.644], [4.085, 1.84, 19.204], [7.628, 0.558, 22.749], [3.827, 8.401, 17.128], [4.12, 3.369, 22.81], [0.618, 0.556, 22.755], [4.117, 1.934, 21.286], [2.004, 9.254, 18.022], [0.624, 7.182, 21.29], [9.184, 5.544, 18.655], [7.615, 3.368, 22.808], [7.313, 4.616, 18.239], [5.873, 2.219, 17.152], [9.712, 9.178, 18.136], [2.963, 1.568, 16.888], [9.366, 4.518, 22.385], [7.738, 1.833, 19.119], [5.771, 5.813, 18.639], [2.362, 0.521, 20.8], [9.317, 0.534, 18.694], [7.608, 6.543, 12.193], [7.965, 3.005, 17.104], [2.366, 4.517, 22.385], [9.737, 10.466, 15.238], [5.867, 3.049, 20.99], [0.589, 7.933, 17.308], [4.116, 5.809, 22.752], [0.614, 1.931, 21.283], [4.13, 8.617, 22.812], [7.867, 8.336, 17.313], [0.439, 8.868, 15.536], [5.869, 4.519, 22.379], [7.623, 8.618, 22.81], [5.874, 8.301, 20.989], [3.852, 3.381, 17.176], [9.64, 3.851, 17.872], [9.367, 5.778, 20.804], [2.506, 5.69, 18.708], [0.587, 6.613, 19.076], [9.377, 9.77, 22.381], [9.377, 8.299, 20.997], [5.052, 5.103, 16.686], [9.562, 1.117, 13.46], [4.232, 7.248, 15.295], [0.628, 8.614, 22.818], [2.335, 6.931, 17.073], [5.853, 0.848, 18.636], [2.524, 0.608, 18.562], [7.619, 1.934, 21.279], [5.876, 9.767, 22.38], [7.592, 7.015, 19.142], [3.438, 9.599, 15.641], [5.871, 0.525, 20.798], [7.615, 5.81, 22.757], [7.623, 7.184, 21.284], [4.12, 0.558, 22.754], [2.365, 3.046, 21.0], [9.372, 0.524, 20.794], [2.36, 5.773, 20.802], [4.481, 9.955, 18.249], [6.526, 5.956, 14.605], [4.258, 4.509, 18.949], [9.231, 1.199, 16.757], [0.618, 5.806, 22.762], [2.375, 9.767, 22.386], [0.649, 1.323, 19.076], [9.366, 3.052, 20.992], [2.304, 8.098, 14.075], [7.922, 3.382, 15.261], [9.546, 0.071, 10.975], [3.284, 3.581, 15.035], [7.319, 9.951, 18.328], [1.801, 5.85, 14.383], [0.919, 3.346, 13.794], [7.077, 4.09, 13.354], [3.659, 1.102, 14.596], [6.083, 2.822, 10.327]]}, "structure_after_r2SCAN": {"cell_angstrom": [10.5, 10.5, 28.0], "elements": "Si O Si O O O O O O Si O O Si O O O Si O O O Si O O O Si O O O O O Si O Si Si Si Si Si Si O O O O O Si Si O O O Si O O Si O Si Si O O Si O Si O O O O Si O O O O O Si O O O O Hf O O O O Hf O O Hf O Hf Hf O O O O O Hf O Hf O Hf O Hf Hf Hf O Hf O Hf O Hf O Hf O O Hf O O Hf O Hf O O O O O O Hf Hf Hf Hf O O O O Hf O O O O O O O O O Hf O O Pr O Pr O O O O Pr Pr O", "tags": "1101011001111011100000001111101011110001110010010010100110011011100100011222211212221212111121121112121222112221121122111211122112222222111122121111111111", "positions_angstrom": [[5.489, 6.621, 15.574], [5.64, 0.383, 11.254], [9.562, 9.841, 6.47], [10.434, 6.484, 11.368], [8.583, 8.67, 5.862], [8.793, 4.38, 11.771], [1.167, 1.572, 11.945], [3.155, 3.699, 8.025], [9.185, 4.072, 5.765], [3.464, 5.717, 11.505], [1.831, 0.245, 9.861], [0.689, 8.89, 12.188], [7.71, 7.677, 9.607], [2.905, 9.26, 7.758], [3.886, 9.176, 10.269], [5.509, 8.502, 12.402], [2.552, 9.325, 9.366], [1.441, 1.63, 7.46], [7.373, 2.01, 5.944], [2.531, 6.176, 7.475], [7.741, 3.559, 6.396], [5.068, 5.57, 7.754], [2.299, 7.861, 5.534], [6.284, 1.317, 8.216], [2.112, 1.669, 10.63], [1.394, 2.825, 9.761], [2.519, 7.043, 11.773], [3.641, 2.004, 10.888], [8.192, 9.588, 15.519], [8.574, 0.166, 7.487], [6.135, 7.145, 11.781], [7.752, 3.458, 8.052], [4.622, 9.67, 11.661], [7.191, 2.356, 9.166], [0.558, 2.009, 13.405], [5.221, 1.961, 11.344], [7.122, 0.737, 6.96], [2.515, 6.272, 5.857], [0.587, 4.054, 7.48], [3.537, 10.139, 12.752], [1.233, 1.077, 14.543], [3.455, 5.476, 9.907], [2.121, 0.061, 5.556], [1.067, 1.28, 5.892], [8.922, 5.862, 11.242], [4.037, 5.784, 5.38], [10.129, 0.573, 5.557], [1.423, 8.195, 9.731], [3.575, 5.255, 8.309], [0.416, 9.106, 6.982], [9.342, 7.148, 16.999], [7.108, 8.424, 6.561], [6.082, 7.638, 16.876], [5.492, 5.781, 6.194], [1.964, 9.177, 6.431], [8.539, 8.826, 10.354], [5.02, 5.949, 12.0], [1.657, 3.068, 8.197], [7.347, 8.009, 8.12], [2.225, 4.549, 13.958], [8.488, 6.245, 9.721], [6.373, 9.893, 6.401], [5.366, 2.471, 12.862], [2.911, 4.516, 12.42], [1.04, 7.65, 11.235], [0.985, 2.749, 5.182], [1.237, 5.369, 5.309], [8.39, 1.657, 9.955], [6.233, 7.219, 5.928], [6.572, 4.59, 5.868], [0.334, 4.105, 5.88], [6.214, 7.447, 10.211], [4.161, 7.424, 18.954], [2.428, 8.636, 20.895], [0.665, 3.703, 22.71], [4.177, 7.522, 21.182], [5.922, 6.116, 20.696], [2.164, 4.419, 17.591], [4.132, 2.157, 19.102], [7.681, 0.896, 22.647], [3.861, 8.7, 17.03], [4.173, 3.707, 22.708], [0.671, 0.894, 22.653], [4.171, 2.272, 21.183], [2.046, 9.548, 17.968], [0.677, 7.52, 21.188], [9.221, 5.856, 18.548], [7.669, 3.705, 22.706], [7.358, 4.946, 18.103], [5.92, 2.522, 17.055], [9.763, 9.528, 17.995], [3.021, 1.837, 16.798], [9.419, 4.855, 22.283], [7.782, 2.169, 19.022], [5.816, 6.123, 18.532], [2.415, 0.859, 20.698], [9.361, 0.868, 18.595], [7.647, 6.607, 12.161], [8.016, 3.314, 16.982], [2.419, 4.854, 22.283], [9.764, 10.706, 15.196], [5.921, 3.387, 20.888], [0.633, 8.235, 17.237], [4.169, 6.146, 22.649], [0.667, 2.269, 21.181], [4.183, 8.955, 22.71], [7.9, 8.645, 17.238], [0.465, 9.095, 15.438], [5.922, 4.856, 22.277], [7.676, 8.955, 22.708], [5.927, 8.639, 20.886], [3.895, 3.659, 17.091], [9.691, 4.191, 17.739], [9.42, 6.115, 20.702], [2.56, 5.994, 18.604], [0.636, 6.923, 18.982], [9.43, 10.108, 22.279], [9.43, 8.637, 20.894], [5.038, 5.42, 16.6], [9.561, 1.28, 13.389], [4.268, 7.562, 15.199], [0.682, 8.952, 22.715], [2.371, 7.228, 16.971], [5.904, 1.161, 18.537], [2.567, 0.907, 18.471], [7.672, 2.271, 21.177], [5.93, 10.104, 22.278], [7.628, 7.342, 19.048], [3.371, 9.859, 15.572], [5.924, 0.862, 20.696], [7.668, 6.148, 22.655], [7.677, 7.522, 21.182], [4.174, 0.896, 22.651], [2.418, 3.383, 20.898], [9.425, 0.862, 20.692], [2.413, 6.111, 20.7], [4.54, 10.268, 18.124], [6.484, 6.169, 14.468], [4.315, 4.817, 18.864], [9.26, 1.514, 16.665], [0.671, 6.144, 22.66], [2.428, 10.105, 22.283], [0.699, 1.651, 18.977], [9.419, 3.39, 20.89], [2.294, 8.3, 14.025], [7.936, 3.609, 15.136], [9.611, 0.125, 11.0], [3.295, 3.77, 14.964], [7.38, 10.27, 18.259], [1.832, 6.028, 14.334], [0.908, 3.539, 13.716], [7.011, 4.269, 13.234], [3.615, 1.335, 14.497], [6.1, 2.874, 10.307]]}, "notes_on_the_results": {"known_limit": "Where our DFT code holds a lanthanide's 4f shell in the core, it uses pslibrary's PAW files with an added f projector. That projector was set by agreement with VASP, so a repeat in VASP isn't wholly independent. "}, "run_times": ["melt and quench of 2 cells with the learned potential PET-MAD, 64 runs (154 atoms): 2,975 to 7,373 s each on 4 vCPUs (AMD EPYC, Intel Xeon).", "r²SCAN relaxation in our DFT code, 128 runs (154 atoms): 126 to 710 s each on 16 vCPUs (AMD EPYC, Intel Xeon).", "HSE06 single point in our DFT code, 4 runs (154 atoms): 412 to 942 s each on 16 vCPUs (AMD EPYC, Intel Xeon)."]}